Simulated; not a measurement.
{"formula": "RbH", "space_group": "Fm-3m", "property": "relaxed structure and ground state", "method": {"name": "RPBE", "program": "dft", "in_general": "The crystal is relaxed with density functional theory in a plane-wave PAW code, using RPBE, a GGA functional, with spin. DFT starts from a learned potential's guess (PET-MAD or PET-OMat) where that lies near the starting structure, and from the starting structure too where the guess goes far. A few collinear magnetic orders are tried wherever a moment survives, and the relaxation keeps the starting symmetry unless such an order lowers it. All this is at 0 K, for perfectly ordered crystals, without zero-point energy, spin–orbit coupling, a Hubbard U or long-range dispersion forces."}, "structure": {"cell": {"a": 6.229}, "sites": [["Rb", "4a", 0, 0, 0], ["H", "4b", 0.5, 0.5, 0.5]], "relaxed_in": "RPBE", "starting_structure": "a measured one, of the deuterated compound, from the Crystallography Open Database", "before_relaxation": {"space_group": "Fm-3m", "cell": {"a": 6.026}, "sites": [["Rb", "4a", 0, 0, 0], ["H", "4b", 0.5, 0.5, 0.5]]}}, "values": {"volume_Å3_per_atom": 30.21, "density_g_per_cm3": 2.38, "formation_energy_eV_per_atom": -0.114, "band_gap_eV": 3.19, "least_direct_gap_eV": 3.19, "magnetic_order": "none"}, "measured": ["Measured at 298 K: a = 6.026 Å (Fahlquist et al., Journal of the American Chemical Society, 2011; COD 4106785). That crystal had deuterium in place of hydrogen. The relaxed volume is 10.4% larger."], "notes_on_the_results": {"notes": ["Relaxed RbH: space group Fm-3m, 2 atoms in the primitive cell, 30.21 Å³ per atom, 2.38 g/cm³", "Neighbours: Rb has 6 H at 3.11 Å [RbH₆ octahedron]. H has 6 Rb at 3.11 Å.", "Formation energy: −0.114 eV per atom, from bcc Rb (space group Im-3m) and H₂ molecules.", "Magnetism: no moments survive from a start with parallel spins.", "Band gap (RPBE): 3.19 eV, direct, at L."]}, "run_times": {"this_calculation": ["RPBE single point (2 atoms, 6×6×6 k-mesh, spin-polarised): 4 s on 4 vCPUs (Intel Xeon).", "RPBE relaxation, 2 runs (2 atoms): 3 s (6×6×6 k-mesh, 5 steps) and 3 s (9×9×9 k-mesh, 2 steps) on 4 vCPUs (Intel Xeon).", "RPBE single point with band energies, 2 runs (2 atoms, 5×5×5 k-mesh): 3 s (bands at 47 k-points) and 3 s (bands at 3 k-points) on 4 vCPUs (Intel Xeon).", "Together these used 64 vCPU-seconds."]}}